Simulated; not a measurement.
{"formula": "Gd2Tl", "space_group": "P6_3/mmc", "property": "plasma frequency and Fermi velocity", "method": {"name": "r²SCAN", "program": "The DFT code and BoltzTraP2 26.3.1", "known_error": "In our tests on 28 metals, its plasma frequencies missed the measured ones by 13% in the median and were mostly too high, most of all in the magnets Fe and FeSn, at 1.7 and 2.6 times the measured."}, "notes": ["BoltzTraP2 interpolated the bands from 712 irreducible k-points. The sums over the Fermi surface are at 300 K, without spin–orbit coupling, averaged over magnetic domains. The plasma frequency is Drude's, unscreened. All electrons are taken to have one mean free path λ, which isn't calculated. Correlations that make electrons heavier are left out.", "These are the figures of the magnetic order that is given, and can change much with that order.", "The remaining notes are on the crystal's structure and ground state.", "r²SCAN can choose the wrong magnetic order in a metal."], "caution": "The crystal's structure or ground state is in some doubt; see the notes after the results.", "structure": {"cell": {"a": 5.457, "c": 6.757}, "sites": [["Gd", "2a", 0, 0, 0], ["Gd", "2c", "1/3", "2/3", 0.25], ["Tl", "2d", "1/3", "2/3", 0.75]], "relaxed_in": "r²SCAN", "starting_structure": "a measured one from the Crystallography Open Database"}, "values": {"plasma_frequency_eV": 1.99, "rms_fermi_velocity_1e5_m_per_s": 2.28, "resistivity_times_mean_free_path_1e-16_ohm_m2": 32.1, "lowest_plasma_frequency_eV": 1.86, "highest_plasma_frequency_eV": 2.22, "resistivity_times_mean_free_path_along_best_axis_1e-16_ohm_m2": 27.8, "resistivity_times_mean_free_path_along_worst_axis_1e-16_ohm_m2": 34.9}, "ground_state": {"method": "r²SCAN", "program": "dft", "energy_above_hull_meV_per_atom": 0, "magnetic_order": "antiferromagnetic"}, "notes_on_the_results": {"notes": ["The plasma frequency is 1.86 eV in the ab plane and 2.22 along c, with a root mean square of 1.99. On their own k-mesh, these sums have 0.84 states per eV and atom at the Fermi level.", "The resistivity times λ is 34.9 × 10⁻¹⁶ Ω m² in the ab plane and 27.8 along c, with a harmonic mean of 32.1.", "The remaining notes are on the crystal's structure and ground state.", "In its magnetic order, a distortion strains the crystal by up to 1.0% and shifts atoms by up to 0.04 Å, which is averaged out in the structure that is given."]}, "run_times": {"this_property": ["r²SCAN single point with band energies, 7 runs (12 atoms, 400 k-points, spin-polarised): from 41 s (bands at 52 k-points) to 2.3 min (bands at 712 k-points) on 16 vCPUs (AMD EPYC), summing to 9.7 min.", "BoltzTraP2, band interpolation and Boltzmann transport, 4 runs (12 atoms, 14 bands): from 2 s (52 irreducible k-points) to 4 s (712 irreducible k-points) on 4 vCPUs (Intel Xeon), summing to 12 s.", "Together these used 2.6 vCPU-hours."]}}